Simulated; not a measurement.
{"formula": "BaGe2As2", "space_group": "P4_2mc", "property": "point defect", "of": {"defect": "Sn on As's site"}, "method": {"name": "r²SCAN+rVV10 supercell at one k-point, searched from several starting structures in PBEsol, corrected for its size, and set against HSE06's band edges", "program": "VASP 6.6.1, with our DFT code for the band edges and the permittivity, and pydefect 0.10.1 for the correction", "known_error": "Twenty-four acceptors' levels were 0.26 eV from measured ones on average, and mostly too deep; formation energies were 0.5 eV off for Schottky and Frenkel pairs, nearly all in halides, and a like calculation of neutral oxygen vacancies was 0.8 eV off."}, "notes": ["Charges from +1 to −3 were calculated, in a supercell of 60 atoms whose images lie 11.1 Å apart. There, at one mean-value k-point, away from Γ, VASP relaxed twelve defect structures with PBEsol, and then, with r²SCAN+rVV10, the best at each charge that the defect held. A relaxation stops, often at its first step in the second functional, once it is predicted to gain under 4 meV more in the first or 8 meV in the second, and that gain is counted. One that runs out of steps may have up to 50 meV left. The size correction (after Kumagai and Oba) uses a static permittivity of 17 to 21 by axis.", "Only the nearest neighbours are listed, so longer bonds may be left out."], "caution": "Some of these results are doubtful; see the notes after them.", "values": {"host_band_gap_eV": 0.7, "stable_charges": [0, -1], "transition_levels": [{"charges": "0/-1", "above_valence_band_eV": 0.29, "below_conduction_band_eV": 0.41}], "formation_energy_with_fermi_level_at_valence_band_top_eV": {"0": 1.54, "-1": 1.83}, "formation_energy_with_fermi_level_in_mid_gap_eV": 1.48, "growth_for_these_energies": {"favours_the_defect": "most", "chemical_potentials_from_elements_at_0_K_eV": {"Sn": -0.07, "As": -0.22}, "in_equilibrium_with": ["elemental Ge", "solid Ba₃Sn₂As₄ from the Materials Project"]}, "unpaired_electrons": {"0": 1, "-1": 0}, "capture_of_a_carrier": {"charge_before": 0, "captures": "electron", "zero_phonon_line_eV": 0.41, "relaxation_energy_eV": 0.12, "mean_phonon_energy_meV": 17, "huang_rhys_factor": 7.5, "classical_barrier_to_nonradiative_capture_eV": 0.17, "emission_peak_if_radiative_eV": 0.29, "emission_width_at_300_K_eV": 0.19}}, "structure": {"cell": {"a": 7.815, "c": 8.663}, "sites": [["Ba", "2a", 0, 0, 0], ["Ba", "2c", 0, 0.5, 0.023], ["Ge", "4e", 0.1633, 0.5, 0.6076], ["Ge", "4e", 0.3346, 0.5, 0.3673], ["As", "8f", 0.2307, 0.2457, 0.7555]], "relaxed_in": "r²SCAN+rVV10", "starting_structure": "a measured one from the Crystallography Open Database"}, "ground_state": {"method": "r²SCAN+rVV10", "program": "our DFT code", "energy_above_hull_meV_per_atom": 0, "magnetic_order": "none"}, "notes_on_the_results": {"notes": ["Aligned by the mean electrostatic potential, HSE06's valence-band top lies 0.15 eV below r²SCAN+rVV10's, and its conduction-band bottom 0.23 eV above r²SCAN+rVV10's, whose gap is 0.32 eV with the supercell's settings. Unless it is said below, a deep level stays put while those edges move, so its depth changes by that edge's shift.", "At a charge of −1, it has 2 Ge at 2.58 Å, where As had 2 Ge at 2.42 Å. At a charge of 0, with one unpaired electron and 49% of the atoms' spin on one Sn, it has 2 Ge at 2.61 Å, where As had 2 Ge at 2.42 Å.", "At a charge of 0 the defect can capture an electron from the conduction-band bottom, which frees 0.41 eV. The atoms then move, by 2.6 amu^½ Å in mass-weighted distance, and give 0.12 eV to phonons, so the emission peaks at 0.29 eV. Of that relaxation, 0.04 eV is the correction for the cell's size, mostly for the ions' polarisation beyond it. The motion and its forces are only those within the cell. By the forces that set off that motion, the phonons' mean energy is 17 meV, and so the Huang–Rhys factor is 7.5. That makes the band 0.11 eV wide at half its height in the cold, and 0.19 eV at 300 K. The two states' parabolas cross 0.17 eV up, which is the classical barrier to capture without light. Any error in HSE06's gap passes into these energies. Stiff modes rule the phonons' mean energy, so the Huang–Rhys factor is a lower bound. In our tests in GaN, this method's emission peaks were 0.15 to 0.9 eV too low.", "These numbers aren't settled, and are only for information. With the Fermi level at the valence-band top, the formation energy came out at 2.07 eV at a charge of +1.", "The remaining notes are on the crystal's structure and ground state.", "In r²SCAN+rVV10, a gap as narrow as this crystal's is often half the real one, or less."]}, "run_times": {"this_property": ["Our DFT code, r²SCAN single point, 2 runs (20 atoms): 18 s (3×3×3 k-mesh) and 43 s (5×5×5 k-mesh) on 4 vCPUs (AMD EPYC).", "Our DFT code, r²SCAN single point with band energies, 2 runs (20 atoms, 48 k-points): 18 s (bands at 16 k-points) and 30 s (bands at 46 k-points) on 16 vCPUs (AMD EPYC).", "Our DFT code, r²SCAN single point with band energies (20 atoms, 32 k-points, bands at 4 k-points): 26 s on 4 vCPUs (AMD EPYC).", "Our DFT code, HSE06 single point with band energies (20 atoms, 32 k-points, bands at 1 k-point): 2.2 min on 32 vCPUs (AMD EPYC).", "Our DFT code, r²SCAN DFPT Γ-point phonons, permittivity and Born charges with their ground state (20 atoms, 5×5×5 k-mesh, further k-points of its own for the field's response): 7.5 min on 16 vCPUs (AMD EPYC).", "pydefect, finite-size charge corrections, 14 runs: 2 to 3 s each on 4 vCPUs, summing to 35 s.", "Its runs, timed or not, include those on the perfect crystal, and any on an element, but not those behind its hull of competing phases."]}}